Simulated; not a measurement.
{"formula": "Sr2PdF6", "space_group": "Cmce", "property": "refractive index and optical absorption", "method": {"name": "r²SCAN by independent particles, moved to HSE06's gap, without excitons, local fields, phonons or spin–orbit coupling", "program": "dft", "known_error": "In our tests on 54 crystals with direct gaps over 1.2 eV, it missed the refractive index measured below the gap by 3% on average, while Abbe numbers were about a quarter too high, and absorption near the edge was often only half the measured."}, "notes": ["If this gap lies between the filled and the empty d levels of Pd, excitations within that shell can absorb light far below it.", "The onsets share the error of HSE06's gap. We have no test on such crystals, and in our tests on nine compounds of Pd, Pt or Ir without moments, none an oxide, fluoride or chloride, HSE06 missed the measured gap by 0.3 eV on average, either way.", "Coordinates of k are in the reciprocal axes of the conventional cell.", "The remaining notes are on the crystal's structure and ground state.", "In our tests on compounds of Rh, Ir, Pd, Pt or Au with oxygen or a halogen, the gap in r²SCAN was typically 30 to 50% narrower than HSE06's, which may itself be too wide."], "caution": "Some of these results are doubtful; see the notes after them.", "values": {"refractive_index_at_long_wavelengths": 1.54, "electronic_permittivity": 2.38, "refractive_index_at_589_nm": 1.56, "refractive_index_at_589_nm_by_polarisation": {"along a": 1.58, "along b": 1.54, "along c": 1.54}, "birefringence_at_long_wavelengths": 0.037, "birefringence_at_589_nm": 0.04, "abbe_number": 63, "onset_of_direct_absorption_at_1_per_μm_eV": 4.37, "onset_above_band_gap_eV": 0.43, "onset_of_direct_absorption_at_10_per_μm_eV": 7.08, "direct_absorption_at_589_nm_per_μm": 0, "efficiency_of_an_ideal_solar_cell_0.5_μm_thick_by_direct_absorption_percent": 0.0}, "structure": {"cell": {"a": 16.567, "b": 5.811, "c": 5.806}, "sites": [["Sr", "8d", 0.3362, 0, 0], ["Pd", "4a", 0, 0, 0], ["F", "8e", 0.25, 0.2417, 0.25], ["F", "16g", 0.0861, 0.1673, 0.8322]], "relaxed_in": "r²SCAN", "starting_structure": "a guess, made by putting other elements into another crystal's structure, and relaxing or resizing it with learned potentials"}, "ground_state": {"method": "r²SCAN", "program": "dft", "energy_above_hull_meV_per_atom": 1, "magnetic_order": "none"}, "notes_on_the_results": {"notes": ["Every transition is moved up by 1.95 eV, which makes the least direct gap 3.98 eV, as in HSE06. The band gap in HSE06 is 3.94 eV, and without phonons nothing is absorbed between the two.", "The transition across r²SCAN's least direct gap, at a point near k = (0.08, 0.43, 0.43), is forbidden or nearly so: its Kane energy 2|p|²/m is under 0.01 eV. No transition at that point up to 3.0 eV higher has a mean Kane energy of 1 eV.", "Direct absorption that is under 1 per μm, but can still matter in a thick piece, begins at the least direct gap of 3.98 eV.", "Some polarisation reaches 1 per μm at 4.36 eV, but from 4.47 to 6.84 eV none does, and only at 6.86 eV do they all. By axis, it is first reached at 6.86 eV along a, 4.36 eV along b and 4.36 eV along c. In between, the strongest absorption falls back to 0.00 per μm, at 5.01 eV.", "Up to 11 eV, the mean ε₂, smoothed, has peaks of 1.8 at 7.3 eV and 3.9 at 8.7 eV.", "A weaker band lies below the main absorption, and the onset at 1 per μm may be either's."]}, "run_times": {"this_property": ["HSE06 single point with band energies (18 atoms, 36 k-points, bands at 5 k-points): 31 s on 16 vCPUs (AMD EPYC).", "r²SCAN single point with independent-particle optics, 2 runs (18 atoms, 75 k-points): 18 s (1 k-point for the optics, 57 empty bands) and 4.5 min (89 empty bands) on 4 vCPUs (AMD EPYC).", "Together these used 27 vCPU-minutes."]}}